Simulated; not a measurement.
{"material": "amorphous Ca₀.₈Nb₀.₂O₁.₁₁N₀.₁₂ on 4H-SiC", "family": "amorphous insulators on GaN and silicon carbide", "design": {"channel": "4H-SiC", "host": "Ca", "guest": "Nb", "share": 0.2, "nitrogen": 0.1}, "what": "one periodic stack of amorphous Ca₀.₈Nb₀.₂O₁.₁₁N₀.₁₂ and 4H-SiC(0001), with two interfaces", "formula": "Ca36Nb9C120H24N7O60Si120", "method": "Quenched from the melt with the learned potential PET-MAD, and partly relaxed in r²SCAN with the channel's inner planes held. The barriers use this stack's line-up, HSE06 edges for the channel, and dielectric-dependent PBE0 edges for the vibrating glass. The channel is two mirrored halves, whose backs are capped with hydrogen and face each other across a gap.", "check_against_measurements": {"summary": "Barriers for holes were compared with 18 photoemission values from three groups, mostly of simple oxides on GaN. A change of insulator within one group's values was 0.63 eV off, against 1.03 eV for predicting no change, but among the metal oxides alone it was hardly better than predicting no change. Barriers for electrons failed the same check (1.6 eV off, no better than no change), and oxynitrides, the interface's own dipole and the other properties are unchecked.", "properties": {"barrier for holes": {"bar": "missed, with an error in a change of 0.63 eV, where 0.5 was allowed and predicting no change gives 1.03", "least_change_taken_as_resolved": "0.65 eV"}}, "failed": {"barrier for electrons": "an error in a change of 1.63 eV, against a bar of 0.50 and 1.60 for predicting no change"}}, "known_limit": "Against 12 measured cases on GaN and SiC, ten of this method's conduction edges were within about 0.8 eV, as often high as low. MgO's was about 3 eV too low, and that of an oxide of Al and Ti 1.5 eV too high. So a change in the barrier for electrons between insulators was no better than predicting none.", "caveats": ["By our own rule, a cell is partly crystallised if its cations' strongest Bragg peak is over half a perfect crystal's. Glassy ones have 0.15 to 0.4 of it, and some lie between.", "The hybrid's gaps of these glasses can miss those of real films by about 2 eV either way. Silica's is 9.9 eV against a measured 8.9 (Afanas'ev and Stesmans, 2000), and MgO's barriers on GaN are 2.3 eV for holes and 0.1 for electrons, against a measured 1.2 and 2.8 (Supardan and colleagues, 2019)."], "quench_ps": 13.8, "partly_crystallised": false, "strongest_bragg_peak_of_the_cations": 0.307, "barriers_ev": {"electrons": 0.19, "holes": 1.586}, "r2scan_gap_at_one_k_point_ev": 1.33, "largest_force_left_ev_angstrom": 0.459, "structure_from_learned_potential": {"lattice_angstrom": [[9.228, 5.328, 0.0], [-9.228, 5.328, 0.0], [0.0, 0.0, 50.762]], "sites_fractional": [["Si", 0.9988, 0.4999, 0.5412], ["Si", 0.1636, 0.8312, 0.541], ["Si", 0.9968, 0.997, 0.5285], ["Si", 0.1672, 0.34, 0.5395], ["Si", 0.3322, 0.6723, 0.5426], ["Si", 0.3249, 0.1629, 0.5402], ["Si", 0.4967, 0.51, 0.5438], ["Si", 0.6644, 0.8357, 0.5414], ["Si", 0.5006, 0.005, 0.5422], ["Si", 0.666, 0.3388, 0.5408], ["Si", 0.8296, 0.6697, 0.54], ["Si", 0.8402, 0.1703, 0.5392], ["C", 0.165, 0.6673, 0.5283], ["C", 0.3316, 0.9996, 0.5285], ["C", 0.1634, 0.1685, 0.5266], ["C", 0.3322, 0.5058, 0.5282], ["C", 0.4992, 0.8377, 0.5289], ["C", 0.4943, 0.3343, 0.5294], ["C", 0.6648, 0.6704, 0.5279], ["C", 0.8303, 0.9991, 0.5264], ["C", 0.6686, 0.1697, 0.5287], ["C", 0.8332, 0.5034, 0.5281], ["C", 0.9997, 0.8314, 0.5264], ["C", 0.001, 0.3371, 0.5268], ["Si", 0.1669, 0.6664, 0.491], ["Si", 0.3341, 0.9997, 0.4909], ["Si", 0.1678, 0.1687, 0.489], ["Si", 0.3336, 0.5021, 0.4911], ["Si", 0.4991, 0.8334, 0.4913], ["Si", 0.4993, 0.3341, 0.4915], ["Si", 0.665, 0.6663, 0.491], ["Si", 0.831, 0.9994, 0.489], ["Si", 0.6665, 0.1673, 0.491], ["Si", 0.833, 0.5002, 0.4908], ["Si", 1.0, 0.8313, 0.489], ["Si", 0.0004, 0.3352, 0.4902], ["C", 0.1667, 0.5, 0.478], ["C", 0.3333, 0.8333, 0.478], ["C", 0.1667, 1.0, 0.478], ["C", 0.3333, 0.3333, 0.478], ["C", 0.5, 0.6667, 0.478], ["C", 0.5, 0.1667, 0.478], ["C", 0.6667, 0.5, 0.478], ["C", 0.8333, 0.8333, 0.478], ["C", 0.6667, 1.0, 0.478], ["C", 0.8333, 0.3333, 0.478], ["C", 0.0, 0.6667, 0.478], ["C", 0.0, 0.1667, 0.478], ["Si", 0.1667, 0.5, 0.4407], ["Si", 0.3333, 0.8333, 0.4407], ["Si", 0.1667, 1.0, 0.4407], ["Si", 0.3333, 0.3333, 0.4407], ["Si", 0.5, 0.6667, 0.4407], ["Si", 0.5, 0.1667, 0.4407], ["Si", 0.6667, 0.5, 0.4407], ["Si", 0.8333, 0.8333, 0.4407], ["Si", 0.6667, 1.0, 0.4407], ["Si", 0.8333, 0.3333, 0.4407], ["Si", 0.0, 0.6667, 0.4407], ["Si", 0.0, 0.1667, 0.4407], ["C", 0.1667, 0.6667, 0.4282], ["C", 0.3333, 0.0, 0.4282], ["C", 0.1667, 0.1667, 0.4282], ["C", 0.3333, 0.5, 0.4282], ["C", 0.5, 0.8333, 0.4282], ["C", 0.5, 0.3333, 0.4282], ["C", 0.6667, 0.6667, 0.4282], ["C", 0.8333, 0.0, 0.4282], ["C", 0.6667, 0.1667, 0.4282], ["C", 0.8333, 0.5, 0.4282], ["C", 0.0, 0.8333, 0.4282], ["C", 0.0, 0.3333, 0.4282], ["Si", 0.1667, 0.6667, 0.391], ["Si", 0.3333, 0.0, 0.391], ["Si", 0.1667, 0.1667, 0.391], ["Si", 0.3333, 0.5, 0.391], ["Si", 0.5, 0.8333, 0.391], ["Si", 0.5, 0.3333, 0.391], ["Si", 0.6667, 0.6667, 0.391], ["Si", 0.8333, 0.0, 0.391], ["Si", 0.6667, 0.1667, 0.391], ["Si", 0.8333, 0.5, 0.391], ["Si", 0.0, 0.8333, 0.391], ["Si", 0.0, 0.3333, 0.391], ["C", 1.0, 0.5, 0.3788], ["C", 0.1667, 0.8333, 0.3788], ["C", 0.0, 0.0, 0.3788], ["C", 0.1667, 0.3333, 0.3788], ["C", 0.3333, 0.6667, 0.3788], ["C", 0.3333, 0.1667, 0.3788], ["C", 0.5, 0.5, 0.3788], ["C", 0.6667, 0.8333, 0.3788], ["C", 0.5, 1.0, 0.3788], ["C", 0.6667, 0.3333, 0.3788], ["C", 0.8333, 0.6667, 0.3788], ["C", 0.8333, 0.1667, 0.3788], ["Si", 1.0, 0.5, 0.3415], ["Si", 0.1667, 0.8333, 0.3415], ["Si", 0.0, 0.0, 0.3415], ["Si", 0.1667, 0.3333, 0.3415], ["Si", 0.3333, 0.6667, 0.3415], ["Si", 0.3333, 0.1667, 0.3415], ["Si", 0.5, 0.5, 0.3415], ["Si", 0.6667, 0.8333, 0.3415], ["Si", 0.5, 1.0, 0.3415], ["Si", 0.6667, 0.3333, 0.3415], ["Si", 0.8333, 0.6667, 0.3415], ["Si", 0.8333, 0.1667, 0.3415], ["C", 0.1667, 0.6667, 0.329], ["C", 0.3333, 0.0, 0.329], ["C", 0.1667, 0.1667, 0.329], ["C", 0.3333, 0.5, 0.329], ["C", 0.5, 0.8333, 0.329], ["C", 0.5, 0.3333, 0.329], ["C", 0.6667, 0.6667, 0.329], ["C", 0.8333, 0.0, 0.329], ["C", 0.6667, 0.1667, 0.329], ["C", 0.8333, 0.5, 0.329], ["C", 0.0, 0.8333, 0.329], ["C", 0.0, 0.3333, 0.329], ["H", 0.1667, 0.6667, 0.3079], ["H", 0.3333, 0.0, 0.3079], ["H", 0.1667, 0.1667, 0.3079], ["H", 0.3333, 0.5, 0.3079], ["H", 0.5, 0.8333, 0.3079], ["H", 0.5, 0.3333, 0.3079], ["H", 0.6667, 0.6667, 0.3079], ["H", 0.8333, 0.0, 0.3079], ["H", 0.6667, 0.1667, 0.3079], ["H", 0.8333, 0.5, 0.3079], ["H", 0.0, 0.8333, 0.3079], ["H", 0.0, 0.3333, 0.3079], ["Si", 0.0016, 0.5032, 0.0053], ["Si", 0.1619, 0.8322, 0.9995], ["Si", 0.0014, 0.0034, 0.9987], ["Si", 0.1699, 0.3336, 0.998], ["Si", 0.3385, 0.6684, 0.9973], ["Si", 0.3348, 0.1642, 0.9982], ["Si", 0.5045, 0.5003, 0.9988], ["Si", 0.6708, 0.8413, 0.9997], ["Si", 0.4991, 0.999, 0.9997], ["Si", 0.6673, 0.334, 0.9996], ["Si", 0.8298, 0.6669, 0.9998], ["Si", 0.8305, 0.1671, 0.0002], ["C", 0.1714, 0.6691, 0.0121], ["C", 0.3309, 0.9975, 0.0121], ["C", 0.1689, 0.1684, 0.0116], ["C", 0.3358, 0.5009, 0.0107], ["C", 0.5, 0.8332, 0.0123], ["C", 0.5016, 0.3335, 0.0119], ["C", 0.6663, 0.6691, 0.0121], ["C", 0.8367, 0.0048, 0.0128], ["C", 0.6654, 0.1681, 0.0125], ["C", 0.8327, 0.5013, 0.0128], ["C", 0.9969, 0.8333, 0.012], ["C", 0.0021, 0.3344, 0.0121], ["Si", 0.1686, 0.6678, 0.0498], ["Si", 0.3327, 0.9998, 0.0491], ["Si", 0.1674, 0.1671, 0.0488], ["Si", 0.3343, 0.5003, 0.0486], ["Si", 0.4997, 0.8328, 0.0492], ["Si", 0.4998, 0.333, 0.0491], ["Si", 0.6663, 0.6673, 0.0492], ["Si", 0.8339, 0.0006, 0.0495], ["Si", 0.6657, 0.1665, 0.0495], ["Si", 0.8327, 0.5002, 0.0502], ["Si", 0.9993, 0.834, 0.0492], ["Si", 0.0007, 0.3329, 0.0498], ["C", 0.1667, 0.5, 0.0619], ["C", 0.3333, 0.8333, 0.0619], ["C", 0.1667, 1.0, 0.0619], ["C", 0.3333, 0.3333, 0.0619], ["C", 0.5, 0.6667, 0.0619], ["C", 0.5, 0.1667, 0.0619], ["C", 0.6667, 0.5, 0.0619], ["C", 0.8333, 0.8333, 0.0619], ["C", 0.6667, 1.0, 0.0619], ["C", 0.8333, 0.3333, 0.0619], ["C", 0.0, 0.6667, 0.0619], ["C", 0.0, 0.1667, 0.0619], ["Si", 0.1667, 0.5, 0.0992], ["Si", 0.3333, 0.8333, 0.0992], ["Si", 0.1667, 1.0, 0.0992], ["Si", 0.3333, 0.3333, 0.0992], ["Si", 0.5, 0.6667, 0.0992], ["Si", 0.5, 0.1667, 0.0992], ["Si", 0.6667, 0.5, 0.0992], ["Si", 0.8333, 0.8333, 0.0992], ["Si", 0.6667, 1.0, 0.0992], ["Si", 0.8333, 0.3333, 0.0992], ["Si", 0.0, 0.6667, 0.0992], ["Si", 0.0, 0.1667, 0.0992], ["C", 0.1667, 0.6667, 0.1116], ["C", 0.3333, 0.0, 0.1116], ["C", 0.1667, 0.1667, 0.1116], ["C", 0.3333, 0.5, 0.1116], ["C", 0.5, 0.8333, 0.1116], ["C", 0.5, 0.3333, 0.1116], ["C", 0.6667, 0.6667, 0.1116], ["C", 0.8333, 0.0, 0.1116], ["C", 0.6667, 0.1667, 0.1116], ["C", 0.8333, 0.5, 0.1116], ["C", 0.0, 0.8333, 0.1116], ["C", 0.0, 0.3333, 0.1116], ["Si", 0.1667, 0.6667, 0.1488], ["Si", 0.3333, 0.0, 0.1488], ["Si", 0.1667, 0.1667, 0.1488], ["Si", 0.3333, 0.5, 0.1488], ["Si", 0.5, 0.8333, 0.1488], ["Si", 0.5, 0.3333, 0.1488], ["Si", 0.6667, 0.6667, 0.1488], ["Si", 0.8333, 0.0, 0.1488], ["Si", 0.6667, 0.1667, 0.1488], ["Si", 0.8333, 0.5, 0.1488], ["Si", 0.0, 0.8333, 0.1488], ["Si", 0.0, 0.3333, 0.1488], ["C", 1.0, 0.5, 0.1611], ["C", 0.1667, 0.8333, 0.1611], ["C", 0.0, 0.0, 0.1611], ["C", 0.1667, 0.3333, 0.1611], ["C", 0.3333, 0.6667, 0.1611], ["C", 0.3333, 0.1667, 0.1611], ["C", 0.5, 0.5, 0.1611], ["C", 0.6667, 0.8333, 0.1611], ["C", 0.5, 1.0, 0.1611], ["C", 0.6667, 0.3333, 0.1611], ["C", 0.8333, 0.6667, 0.1611], ["C", 0.8333, 0.1667, 0.1611], ["Si", 1.0, 0.5, 0.1984], ["Si", 0.1667, 0.8333, 0.1984], ["Si", 0.0, 0.0, 0.1984], ["Si", 0.1667, 0.3333, 0.1984], ["Si", 0.3333, 0.6667, 0.1984], ["Si", 0.3333, 0.1667, 0.1984], ["Si", 0.5, 0.5, 0.1984], ["Si", 0.6667, 0.8333, 0.1984], ["Si", 0.5, 1.0, 0.1984], ["Si", 0.6667, 0.3333, 0.1984], ["Si", 0.8333, 0.6667, 0.1984], ["Si", 0.8333, 0.1667, 0.1984], ["C", 0.1667, 0.6667, 0.2108], ["C", 0.3333, 0.0, 0.2108], ["C", 0.1667, 0.1667, 0.2108], ["C", 0.3333, 0.5, 0.2108], ["C", 0.5, 0.8333, 0.2108], ["C", 0.5, 0.3333, 0.2108], ["C", 0.6667, 0.6667, 0.2108], ["C", 0.8333, 0.0, 0.2108], ["C", 0.6667, 0.1667, 0.2108], ["C", 0.8333, 0.5, 0.2108], ["C", 0.0, 0.8333, 0.2108], ["C", 0.0, 0.3333, 0.2108], ["H", 0.1667, 0.6667, 0.2319], ["H", 0.3333, 0.0, 0.2319], ["H", 0.1667, 0.1667, 0.2319], ["H", 0.3333, 0.5, 0.2319], ["H", 0.5, 0.8333, 0.2319], ["H", 0.5, 0.3333, 0.2319], ["H", 0.6667, 0.6667, 0.2319], ["H", 0.8333, 0.0, 0.2319], ["H", 0.6667, 0.1667, 0.2319], ["H", 0.8333, 0.5, 0.2319], ["H", 0.0, 0.8333, 0.2319], ["H", 0.0, 0.3333, 0.2319], ["O", 0.8002, 0.6295, 0.6324], ["Ca", 0.7287, 0.642, 0.7168], ["O", 0.8644, 0.1609, 0.5704], ["Ca", 0.9715, 0.6446, 0.5992], ["O", 0.9523, 0.4725, 0.6859], ["Ca", 0.1768, 0.4865, 0.5979], ["O", 0.4215, 0.0954, 0.7845], ["O", 0.5976, 0.0549, 0.6859], ["O", 0.8299, 0.181, 0.9686], ["O", 0.6324, 0.3317, 0.9159], ["O", 0.2591, 0.0595, 0.6849], ["O", 0.8225, 0.3095, 0.6348], ["Ca", 0.9032, 0.4606, 0.7815], ["O", 0.4261, 0.9968, 0.909], ["O", 0.5018, 0.0161, 0.575], ["O", 0.8587, 0.5589, 0.7447], ["Ca", 0.7469, 0.3234, 0.7108], ["Ca", 0.7254, 0.2032, 0.5938], ["O", 0.8532, 0.8623, 0.7382], ["O", 0.9272, 0.0634, 0.62], ["O", 0.3424, 0.6734, 0.965], ["Nb", 0.2, 0.8458, 0.6574], ["N", 0.9679, 0.7552, 0.6819], ["O", 0.152, 0.2036, 0.7326], ["O", 0.6663, 0.0383, 0.6338], ["Ca", 0.5477, 0.3496, 0.7647], ["O", 0.6817, 0.3782, 0.8024], ["O", 0.0957, 0.3302, 0.6416], ["Ca", 0.8361, 0.3943, 0.8896], ["O", 0.6708, 0.3293, 0.8559], ["O", 0.9292, 0.6553, 0.8069], ["N", 0.0878, 0.6602, 0.6416], ["O", 0.6701, 0.3445, 0.5728], ["Nb", 0.8986, 0.1838, 0.6428], ["Nb", 0.3326, 0.9139, 0.7693], ["Ca", 0.9009, 0.8714, 0.6463], ["O", 0.5011, 0.999, 0.9681], ["O", 0.1634, 0.3362, 0.9658], ["O", 0.5994, 0.7939, 0.6984], ["Ca", 0.5247, 0.3927, 0.8803], ["O", 0.5533, 0.5186, 0.918], ["Ca", 0.0337, 0.0982, 0.5827], ["Ca", 0.8582, 0.036, 0.9389], ["O", 0.6824, 0.8614, 0.9684], ["O", 0.9432, 0.5907, 0.8592], ["O", 0.0008, 0.491, 0.5734], ["Nb", 0.892, 0.5793, 0.6636], ["Ca", 0.5162, 0.1636, 0.8268], ["O", 0.2519, 0.7852, 0.7958], ["Ca", 0.3222, 0.8517, 0.9435], ["Ca", 0.4166, 0.6477, 0.729], ["Ca", 0.4015, 0.0047, 0.7101], ["O", 0.4554, 0.2872, 0.6341], ["O", 0.0009, 0.0032, 0.9669], ["Ca", 0.1837, 0.5101, 0.6751], ["Nb", 0.0647, 0.32, 0.741], ["O", 0.3465, 0.4247, 0.6764], ["O", 0.1431, 0.8126, 0.968], ["Ca", 0.9363, 0.7704, 0.7687], ["O", 0.2622, 0.7812, 0.6883], ["O", 0.3292, 0.6839, 0.5748], ["N", 0.4955, 0.5271, 0.5765], ["O", 0.5173, 0.4987, 0.9664], ["Ca", 0.7279, 0.9772, 0.7301], ["N", 0.6795, 0.5945, 0.8511], ["O", 0.5226, 0.2282, 0.7279], ["N", 0.8482, 0.0388, 0.6722], ["O", 0.102, 0.878, 0.8998], ["O", 0.1441, 0.8249, 0.5726], ["Ca", 0.9956, 0.3846, 0.9498], ["O", 0.1323, 0.9588, 0.6336], ["Ca", 0.5519, 0.5169, 0.6543], ["Nb", 0.6856, 0.4894, 0.9391], ["O", 0.3756, 0.9282, 0.637], ["Ca", 0.5599, 0.7048, 0.9394], ["Ca", 0.0719, 0.6506, 0.7183], ["O", 0.6144, 0.7678, 0.6416], ["Ca", 0.324, 0.3051, 0.9397], ["N", 0.1712, 0.4981, 0.7237], ["Ca", 0.8522, 0.737, 0.8853], ["Ca", 0.6853, 0.6912, 0.5978], ["Ca", 0.0636, 0.9817, 0.7139], ["Ca", 0.5107, 0.8499, 0.603], ["O", 0.8637, 0.2183, 0.7305], ["O", 0.5164, 0.5124, 0.7384], ["O", 0.0462, 0.3643, 0.7755], ["Ca", 0.5663, 0.1743, 0.6513], ["O", 0.8446, 0.6929, 0.5714], ["Nb", 0.7754, 0.5174, 0.835], ["O", 0.6937, 0.4678, 0.681], ["O", 0.1639, 0.325, 0.5713], ["O", 0.2877, 0.1441, 0.572], ["Nb", 0.2893, 0.023, 0.8886], ["Ca", 0.2942, 0.9849, 0.5996], ["Ca", 0.9796, 0.8216, 0.9409], ["O", 0.8136, 0.6446, 0.9678], ["O", 0.3157, 0.2104, 0.897], ["Ca", 0.3761, 0.316, 0.7119], ["O", 0.3419, 0.1636, 0.9668], ["N", 0.3102, 0.003, 0.8526], ["Ca", 0.1316, 0.7708, 0.8348], ["O", 0.7884, 0.8301, 0.9181], ["O", 0.1757, 0.88, 0.7459], ["O", 0.8608, 0.5844, 0.92], ["O", 0.6825, 0.3493, 0.967], ["Ca", 0.2398, 0.2041, 0.6531], ["Nb", 0.6441, 0.919, 0.668], ["Ca", 0.4762, 0.3306, 0.5915], ["O", 0.6768, 0.8581, 0.5732], ["O", 0.8707, 0.2512, 0.917], ["O", 0.4596, 0.8812, 0.7474], ["Ca", 0.6352, 0.1558, 0.9376]]}, "structure_after_r2scan": {"lattice_angstrom": [[9.228, 5.328, 0.0], [-9.228, 5.328, 0.0], [0.0, 0.0, 50.762]], "sites_fractional": [["Si", 0.9996, 0.4983, 0.5412], ["Si", 0.1664, 0.8325, 0.5403], ["Si", 0.9974, 0.9957, 0.5286], ["Si", 0.1641, 0.3355, 0.5399], ["Si", 0.3333, 0.6712, 0.5417], ["Si", 0.3235, 0.1591, 0.5401], ["Si", 0.4954, 0.5056, 0.5445], ["Si", 0.6677, 0.8321, 0.5408], ["Si", 0.5002, 0.0041, 0.5415], ["Si", 0.6653, 0.3352, 0.5402], ["Si", 0.8311, 0.6659, 0.5405], ["Si", 0.8346, 0.1671, 0.5399], ["C", 0.1651, 0.666, 0.5282], ["C", 0.3319, 0.9987, 0.5277], ["C", 0.1633, 0.167, 0.5265], ["C", 0.3312, 0.5024, 0.5287], ["C", 0.5017, 0.8363, 0.5288], ["C", 0.4937, 0.3322, 0.5296], ["C", 0.665, 0.6656, 0.5283], ["C", 0.8315, 0.9991, 0.5267], ["C", 0.667, 0.1676, 0.5281], ["C", 0.8338, 0.501, 0.528], ["C", 0.9993, 0.83, 0.5266], ["C", 0.9987, 0.3338, 0.5272], ["Si", 0.1668, 0.6661, 0.4909], ["Si", 0.3343, 0.9997, 0.4906], ["Si", 0.1675, 0.1683, 0.489], ["Si", 0.3334, 0.5013, 0.4913], ["Si", 0.4996, 0.8332, 0.4912], ["Si", 0.4989, 0.3334, 0.4915], ["Si", 0.6649, 0.6651, 0.4911], ["Si", 0.8315, 0.9996, 0.489], ["Si", 0.6667, 0.1671, 0.4908], ["Si", 0.8332, 0.4999, 0.4908], ["Si", 0.9997, 0.8311, 0.4891], ["Si", 0.9999, 0.3347, 0.4904], ["C", 0.1667, 0.5, 0.478], ["C", 0.3333, 0.8333, 0.478], ["C", 0.1667, 1.0, 0.478], ["C", 0.3333, 0.3333, 0.478], ["C", 0.5, 0.6667, 0.478], ["C", 0.5, 0.1667, 0.478], ["C", 0.6667, 0.5, 0.478], ["C", 0.8333, 0.8333, 0.478], ["C", 0.6667, 1.0, 0.478], ["C", 0.8333, 0.3333, 0.478], ["C", 0.0, 0.6667, 0.478], ["C", 0.0, 0.1667, 0.478], ["Si", 0.1667, 0.5, 0.4407], ["Si", 0.3333, 0.8333, 0.4407], ["Si", 0.1667, 1.0, 0.4407], ["Si", 0.3333, 0.3333, 0.4407], ["Si", 0.5, 0.6667, 0.4407], ["Si", 0.5, 0.1667, 0.4407], ["Si", 0.6667, 0.5, 0.4407], ["Si", 0.8333, 0.8333, 0.4407], ["Si", 0.6667, 1.0, 0.4407], ["Si", 0.8333, 0.3333, 0.4407], ["Si", 0.0, 0.6667, 0.4407], ["Si", 0.0, 0.1667, 0.4407], ["C", 0.1667, 0.6667, 0.4282], ["C", 0.3333, 0.0, 0.4282], ["C", 0.1667, 0.1667, 0.4282], ["C", 0.3333, 0.5, 0.4282], ["C", 0.5, 0.8333, 0.4282], ["C", 0.5, 0.3333, 0.4282], ["C", 0.6667, 0.6667, 0.4282], ["C", 0.8333, 0.0, 0.4282], ["C", 0.6667, 0.1667, 0.4282], ["C", 0.8333, 0.5, 0.4282], ["C", 0.0, 0.8333, 0.4282], ["C", 0.0, 0.3333, 0.4282], ["Si", 0.1667, 0.6667, 0.391], ["Si", 0.3333, 0.0, 0.391], ["Si", 0.1667, 0.1667, 0.391], ["Si", 0.3333, 0.5, 0.391], ["Si", 0.5, 0.8333, 0.391], ["Si", 0.5, 0.3333, 0.391], ["Si", 0.6667, 0.6667, 0.391], ["Si", 0.8333, 0.0, 0.391], ["Si", 0.6667, 0.1667, 0.391], ["Si", 0.8333, 0.5, 0.391], ["Si", 0.0, 0.8333, 0.391], ["Si", 0.0, 0.3333, 0.391], ["C", 1.0, 0.5, 0.3788], ["C", 0.1667, 0.8333, 0.3788], ["C", 0.0, 0.0, 0.3788], ["C", 0.1667, 0.3333, 0.3788], ["C", 0.3333, 0.6667, 0.3788], ["C", 0.3333, 0.1667, 0.3788], ["C", 0.5, 0.5, 0.3788], ["C", 0.6667, 0.8333, 0.3788], ["C", 0.5, 1.0, 0.3788], ["C", 0.6667, 0.3333, 0.3788], ["C", 0.8333, 0.6667, 0.3788], ["C", 0.8333, 0.1667, 0.3788], ["Si", 1.0, 0.5, 0.3415], ["Si", 0.1667, 0.8333, 0.3415], ["Si", 0.0, 0.0, 0.3415], ["Si", 0.1667, 0.3333, 0.3415], ["Si", 0.3333, 0.6667, 0.3415], ["Si", 0.3333, 0.1667, 0.3415], ["Si", 0.5, 0.5, 0.3415], ["Si", 0.6667, 0.8333, 0.3415], ["Si", 0.5, 1.0, 0.3415], ["Si", 0.6667, 0.3333, 0.3415], ["Si", 0.8333, 0.6667, 0.3415], ["Si", 0.8333, 0.1667, 0.3415], ["C", 0.1667, 0.6667, 0.329], ["C", 0.3333, 0.0, 0.329], ["C", 0.1667, 0.1667, 0.329], ["C", 0.3333, 0.5, 0.329], ["C", 0.5, 0.8333, 0.329], ["C", 0.5, 0.3333, 0.329], ["C", 0.6667, 0.6667, 0.329], ["C", 0.8333, 0.0, 0.329], ["C", 0.6667, 0.1667, 0.329], ["C", 0.8333, 0.5, 0.329], ["C", 0.0, 0.8333, 0.329], ["C", 0.0, 0.3333, 0.329], ["H", 0.1667, 0.6667, 0.3079], ["H", 0.3333, 0.0, 0.3079], ["H", 0.1667, 0.1667, 0.3079], ["H", 0.3333, 0.5, 0.3079], ["H", 0.5, 0.8333, 0.3079], ["H", 0.5, 0.3333, 0.3079], ["H", 0.6667, 0.6667, 0.3079], ["H", 0.8333, 0.0, 0.3079], ["H", 0.6667, 0.1667, 0.3079], ["H", 0.8333, 0.5, 0.3079], ["H", 0.0, 0.8333, 0.3079], ["H", 0.0, 0.3333, 0.3079], ["Si", 0.0018, 0.5015, 0.0084], ["Si", 0.1622, 0.8304, 0.9997], ["Si", 0.0017, 0.001, 0.9986], ["Si", 0.1716, 0.3314, 0.9981], ["Si", 0.3392, 0.6649, 0.9975], ["Si", 0.3347, 0.1625, 0.9984], ["Si", 0.5044, 0.4977, 0.9988], ["Si", 0.6701, 0.8383, 0.9995], ["Si", 0.4973, 0.9957, 0.9999], ["Si", 0.6663, 0.3303, 0.9999], ["Si", 0.83, 0.6651, 0.9998], ["Si", 0.8283, 0.1625, 0.0004], ["C", 0.1714, 0.6667, 0.0121], ["C", 0.3306, 0.9957, 0.0122], ["C", 0.1686, 0.1662, 0.0116], ["C", 0.3361, 0.4982, 0.0108], ["C", 0.5, 0.8309, 0.0122], ["C", 0.5017, 0.3316, 0.0119], ["C", 0.6663, 0.667, 0.0119], ["C", 0.8364, 0.0019, 0.0126], ["C", 0.6643, 0.1649, 0.0125], ["C", 0.8326, 0.499, 0.0127], ["C", 0.9971, 0.8313, 0.0119], ["C", 0.0016, 0.3324, 0.0115], ["Si", 0.169, 0.6678, 0.0502], ["Si", 0.3325, 0.9996, 0.0491], ["Si", 0.1675, 0.1667, 0.0488], ["Si", 0.3348, 0.4998, 0.0486], ["Si", 0.4999, 0.8323, 0.0491], ["Si", 0.4997, 0.3324, 0.0491], ["Si", 0.6664, 0.6672, 0.0491], ["Si", 0.8335, 0.9999, 0.0493], ["Si", 0.665, 0.1655, 0.0495], ["Si", 0.8321, 0.4999, 0.0505], ["Si", 0.9992, 0.8338, 0.0491], ["Si", 0.0006, 0.3323, 0.0501], ["C", 0.1667, 0.5, 0.0619], ["C", 0.3333, 0.8333, 0.0619], ["C", 0.1667, 1.0, 0.0619], ["C", 0.3333, 0.3333, 0.0619], ["C", 0.5, 0.6667, 0.0619], ["C", 0.5, 0.1667, 0.0619], ["C", 0.6667, 0.5, 0.0619], ["C", 0.8333, 0.8333, 0.0619], ["C", 0.6667, 1.0, 0.0619], ["C", 0.8333, 0.3333, 0.0619], ["C", 0.0, 0.6667, 0.0619], ["C", 0.0, 0.1667, 0.0619], ["Si", 0.1667, 0.5, 0.0992], ["Si", 0.3333, 0.8333, 0.0992], ["Si", 0.1667, 1.0, 0.0992], ["Si", 0.3333, 0.3333, 0.0992], ["Si", 0.5, 0.6667, 0.0992], ["Si", 0.5, 0.1667, 0.0992], ["Si", 0.6667, 0.5, 0.0992], ["Si", 0.8333, 0.8333, 0.0992], ["Si", 0.6667, 1.0, 0.0992], ["Si", 0.8333, 0.3333, 0.0992], ["Si", 0.0, 0.6667, 0.0992], ["Si", 0.0, 0.1667, 0.0992], ["C", 0.1667, 0.6667, 0.1116], ["C", 0.3333, 0.0, 0.1116], ["C", 0.1667, 0.1667, 0.1116], ["C", 0.3333, 0.5, 0.1116], ["C", 0.5, 0.8333, 0.1116], ["C", 0.5, 0.3333, 0.1116], ["C", 0.6667, 0.6667, 0.1116], ["C", 0.8333, 0.0, 0.1116], ["C", 0.6667, 0.1667, 0.1116], ["C", 0.8333, 0.5, 0.1116], ["C", 0.0, 0.8333, 0.1116], ["C", 0.0, 0.3333, 0.1116], ["Si", 0.1667, 0.6667, 0.1488], ["Si", 0.3333, 0.0, 0.1488], ["Si", 0.1667, 0.1667, 0.1488], ["Si", 0.3333, 0.5, 0.1488], ["Si", 0.5, 0.8333, 0.1488], ["Si", 0.5, 0.3333, 0.1488], ["Si", 0.6667, 0.6667, 0.1488], ["Si", 0.8333, 0.0, 0.1488], ["Si", 0.6667, 0.1667, 0.1488], ["Si", 0.8333, 0.5, 0.1488], ["Si", 0.0, 0.8333, 0.1488], ["Si", 0.0, 0.3333, 0.1488], ["C", 1.0, 0.5, 0.1611], ["C", 0.1667, 0.8333, 0.1611], ["C", 0.0, 0.0, 0.1611], ["C", 0.1667, 0.3333, 0.1611], ["C", 0.3333, 0.6667, 0.1611], ["C", 0.3333, 0.1667, 0.1611], ["C", 0.5, 0.5, 0.1611], ["C", 0.6667, 0.8333, 0.1611], ["C", 0.5, 1.0, 0.1611], ["C", 0.6667, 0.3333, 0.1611], ["C", 0.8333, 0.6667, 0.1611], ["C", 0.8333, 0.1667, 0.1611], ["Si", 1.0, 0.5, 0.1984], ["Si", 0.1667, 0.8333, 0.1984], ["Si", 0.0, 0.0, 0.1984], ["Si", 0.1667, 0.3333, 0.1984], ["Si", 0.3333, 0.6667, 0.1984], ["Si", 0.3333, 0.1667, 0.1984], ["Si", 0.5, 0.5, 0.1984], ["Si", 0.6667, 0.8333, 0.1984], ["Si", 0.5, 1.0, 0.1984], ["Si", 0.6667, 0.3333, 0.1984], ["Si", 0.8333, 0.6667, 0.1984], ["Si", 0.8333, 0.1667, 0.1984], ["C", 0.1667, 0.6667, 0.2108], ["C", 0.3333, 0.0, 0.2108], ["C", 0.1667, 0.1667, 0.2108], ["C", 0.3333, 0.5, 0.2108], ["C", 0.5, 0.8333, 0.2108], ["C", 0.5, 0.3333, 0.2108], ["C", 0.6667, 0.6667, 0.2108], ["C", 0.8333, 0.0, 0.2108], ["C", 0.6667, 0.1667, 0.2108], ["C", 0.8333, 0.5, 0.2108], ["C", 0.0, 0.8333, 0.2108], ["C", 0.0, 0.3333, 0.2108], ["H", 0.1667, 0.6667, 0.2319], ["H", 0.3333, 0.0, 0.2319], ["H", 0.1667, 0.1667, 0.2319], ["H", 0.3333, 0.5, 0.2319], ["H", 0.5, 0.8333, 0.2319], ["H", 0.5, 0.3333, 0.2319], ["H", 0.6667, 0.6667, 0.2319], ["H", 0.8333, 0.0, 0.2319], ["H", 0.6667, 0.1667, 0.2319], ["H", 0.8333, 0.5, 0.2319], ["H", 0.0, 0.8333, 0.2319], ["H", 0.0, 0.3333, 0.2319], ["O", 0.8121, 0.5546, 0.6315], ["Ca", 0.7449, 0.5837, 0.718], ["O", 0.8458, 0.1558, 0.5716], ["Ca", 0.003, 0.6637, 0.599], ["O", 0.9682, 0.4068, 0.686], ["Ca", 0.2078, 0.4938, 0.5975], ["O", 0.445, 0.0534, 0.7864], ["O", 0.6094, 0.9966, 0.688], ["O", 0.8279, 0.1744, 0.9687], ["O", 0.638, 0.324, 0.9163], ["O", 0.2774, 0.027, 0.6882], ["O", 0.8181, 0.2361, 0.639], ["Ca", 0.9245, 0.4241, 0.7837], ["O", 0.4348, 0.985, 0.9093], ["O", 0.4976, 0.0143, 0.5738], ["O", 0.8882, 0.5197, 0.7458], ["Ca", 0.7535, 0.2458, 0.7088], ["Ca", 0.8055, 0.2965, 0.5961], ["O", 0.8704, 0.8085, 0.7381], ["O", 0.9172, 0.9855, 0.6197], ["O", 0.3404, 0.666, 0.9652], ["Nb", 0.2049, 0.7678, 0.6543], ["N", 0.9864, 0.6828, 0.6796], ["O", 0.1701, 0.154, 0.736], ["O", 0.6623, 0.9527, 0.6382], ["Ca", 0.5663, 0.2947, 0.7654], ["O", 0.7006, 0.3446, 0.8039], ["O", 0.0909, 0.246, 0.6447], ["Ca", 0.843, 0.3816, 0.8912], ["O", 0.6787, 0.3092, 0.8574], ["O", 0.9446, 0.6231, 0.8079], ["N", 0.1017, 0.5838, 0.6385], ["O", 0.6705, 0.3404, 0.572], ["Nb", 0.8935, 0.1036, 0.6442], ["Nb", 0.353, 0.8728, 0.7707], ["Ca", 0.901, 0.7965, 0.6489], ["O", 0.4958, 0.9926, 0.9682], ["O", 0.1649, 0.3329, 0.9658], ["O", 0.6058, 0.7348, 0.7037], ["Ca", 0.5332, 0.3794, 0.8804], ["O", 0.5547, 0.5089, 0.9174], ["Ca", 0.01, 0.0828, 0.5818], ["Ca", 0.8577, 0.0275, 0.9393], ["O", 0.6811, 0.8558, 0.968], ["O", 0.9545, 0.5678, 0.8601], ["O", 0.0029, 0.4886, 0.5739], ["Nb", 0.9036, 0.5038, 0.6624], ["Ca", 0.5308, 0.1338, 0.829], ["O", 0.2602, 0.7436, 0.7967], ["Ca", 0.3208, 0.8407, 0.9436], ["Ca", 0.4339, 0.5921, 0.7344], ["Ca", 0.4081, 0.9462, 0.7103], ["O", 0.4522, 0.2111, 0.6307], ["O", 0.0019, 0.9983, 0.9668], ["Ca", 0.1974, 0.4375, 0.676], ["Nb", 0.0817, 0.2699, 0.7428], ["O", 0.362, 0.3592, 0.6754], ["O", 0.1448, 0.8064, 0.9682], ["Ca", 0.9647, 0.73, 0.7685], ["O", 0.2772, 0.7265, 0.6861], ["O", 0.3341, 0.6847, 0.5738], ["N", 0.4934, 0.5183, 0.5777], ["O", 0.5172, 0.4938, 0.9662], ["Ca", 0.7415, 0.9218, 0.7324], ["N", 0.6947, 0.5772, 0.85], ["O", 0.5397, 0.1698, 0.7291], ["N", 0.86, 0.9706, 0.6746], ["O", 0.1126, 0.8638, 0.9012], ["O", 0.1554, 0.8326, 0.572], ["Ca", 0.9956, 0.3777, 0.9509], ["O", 0.1282, 0.8803, 0.6342], ["Ca", 0.5676, 0.4458, 0.6534], ["Nb", 0.6878, 0.4834, 0.9392], ["O", 0.3775, 0.8737, 0.6331], ["Ca", 0.5617, 0.6962, 0.9394], ["Ca", 0.0863, 0.5928, 0.717], ["O", 0.6411, 0.6952, 0.6486], ["Ca", 0.3236, 0.2981, 0.9395], ["N", 0.1913, 0.4439, 0.7244], ["Ca", 0.864, 0.7262, 0.8855], ["Ca", 0.6898, 0.6812, 0.5985], ["Ca", 0.0806, 0.9389, 0.7151], ["Ca", 0.525, 0.8584, 0.598], ["O", 0.885, 0.1629, 0.7308], ["O", 0.5345, 0.4544, 0.7396], ["O", 0.0598, 0.3186, 0.7767], ["Ca", 0.5662, 0.097, 0.6504], ["O", 0.8494, 0.6826, 0.5722], ["Nb", 0.7886, 0.4932, 0.8356], ["O", 0.7095, 0.4021, 0.6806], ["O", 0.1519, 0.3137, 0.5716], ["O", 0.2845, 0.1385, 0.5718], ["Nb", 0.2976, 0.0079, 0.8889], ["Ca", 0.3079, 0.9858, 0.6005], ["Ca", 0.9833, 0.8161, 0.9414], ["O", 0.8141, 0.6403, 0.9677], ["O", 0.3235, 0.1955, 0.8964], ["Ca", 0.3909, 0.2581, 0.7126], ["O", 0.3424, 0.1615, 0.9669], ["N", 0.3175, 0.9786, 0.8532], ["Ca", 0.1452, 0.7432, 0.8357], ["O", 0.7944, 0.8201, 0.9176], ["O", 0.2021, 0.8399, 0.7458], ["O", 0.8649, 0.5759, 0.9203], ["O", 0.6845, 0.345, 0.9673], ["Ca", 0.2457, 0.1425, 0.654], ["Nb", 0.6538, 0.8496, 0.6716], ["Ca", 0.4768, 0.3142, 0.5908], ["O", 0.6914, 0.8503, 0.5724], ["O", 0.881, 0.2435, 0.9181], ["O", 0.4783, 0.8305, 0.751], ["Ca", 0.6362, 0.1479, 0.9388]]}, "definitions": "The barrier for holes is the channel's valence edge less the insulator's, and that for electrons is the insulator's conduction edge less the channel's. By our own rule, the glass's valence edge passes over one filled level for every 20 anions, which in oxides usually puts it 0.2 to 0.7 eV under the highest, and with nitrogen can put it further. Its conduction edge passes over up to as many empty levels that are spread over fewer than ten atoms.", "run_times": ["r²SCAN and HSE06 on the channel's crystal (8 atoms): 8 s on 16 vCPUs (Intel Xeon).", "melt, quench and vibrations of the glass with PET-MAD, 6 runs (112 atoms): 1,343 to 2,165 s each on 4 vCPUs (AMD EPYC, Intel Xeon).", "r²SCAN relaxation of the glass in the DFT code, 6 runs (112 atoms): 249 to 1,914 s each on 16 vCPUs (AMD EPYC, Intel Xeon).", "levels of the glass in the DFT code, once with HSE06 and twice with dielectric-dependent PBE0, 6 runs (112 atoms): 320 to 601 s each on 16 vCPUs (AMD EPYC, Intel Xeon).", "melt and quench of the insulator on the channel with PET-MAD, 10 runs (280 atoms): 1,275 to 2,240 s each on 16 vCPUs (AMD EPYC).", "r²SCAN relaxation of the stack in the DFT code, 10 runs (376 atoms): 302 to 714 s each on 16 vCPUs (AMD EPYC, Intel Xeon)."]}